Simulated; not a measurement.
{"formula": "AgNiScF6", "space_group": "P-31c", "property": "band gap and magnetic moments under pressure", "method": {"name": "r²SCAN+U (U = 2.4 eV on Ni), from cells of slightly less and more volume with the shape and atoms relaxed, at 0 K", "program": "dft", "known_error": "In our tests of r²SCAN on nine mostly stiff crystals without moments, the gap's dE/d ln V was on average 1.0 eV from the measured one and its dE/dP 7 meV per GPa, though a soft crystal's error per GPa can be many times that, and those tests say nothing of a magnet's slopes."}, "notes": ["The remaining notes are on the crystal's structure and ground state.", "In our tests on five chlorides and bromides, the gap in r²SCAN with a U was up to 1.5 eV too narrow. We have tested no fluoride, whose gap may be several eV too narrow.", "r²SCAN+U can choose the wrong magnetic order, or give one to a crystal that really has none."], "caution": "The crystal's structure or ground state is in some doubt; see the notes after the results.", "structure": {"cell": {"a": 5.392, "c": 10.129}, "sites": [["Ag", "2b", 0, 0, 0], ["Ni", "2c", "1/3", "2/3", 0.25], ["Sc", "2d", "2/3", "1/3", 0.25], ["F", "12i", 0.0018, 0.3704, 0.1436]], "relaxed_in": "r²SCAN+U (U = 2.4 eV on Ni)", "starting_structure": "a calculated one from the Alexandria database"}, "values": {"gap_slope_with_pressure_meV_per_GPa": -46.4, "gap_slope_with_log_volume_eV": 2.06, "least_direct_gap_slope_with_log_volume_eV": 1.94, "log_moment_slope_with_log_volume": 0.0, "hydrostatic_bulk_modulus_GPa": 44.4}, "ground_state": {"method": "r²SCAN+U", "program": "dft", "energy_above_hull_meV_per_atom": 53, "band_gap_eV": 3.42, "magnetic_order": "ferromagnetic", "kind_of_order_is_decided_in_this_method": false}, "notes_on_the_results": {"notes": ["With 2% less and more volume (steps of 0.02 in ln V), and the shape and atoms relaxed, in the same magnetic order, the pressure changes by +0.93 and −0.85 GPa, which is a bulk modulus of 44.4 GPa. Each 1% of volume changes a by 0.04% and c by 0.91%.", "The r²SCAN+U gap changes by −42 meV when squeezed and by +40 meV when stretched, so dE/d ln V is 2.06 eV and dE/dP is −46.4 meV per GPa.", "The least direct gap changes by −38 meV when squeezed and by +40 meV when stretched, so its dE/d ln V is 1.94 eV and its dE/dP is −43.8 meV per GPa.", "The integral of the spin density's size, which is 0.23 μB per atom, changes by 0.00% when squeezed and by 0.00% when stretched, so d ln m/d ln V is 0.00. The net moment doesn't change.", "The remaining notes are on the crystal's structure and ground state.", "The magnetic order is undecided, since the lowest states are too close to rank with confidence."]}, "run_times": {"this_property": ["r²SCAN+U relaxation in a fixed cell, 5 runs (18 atoms, 196 k-points, spin-polarised): from 14 s (1 step) to 29 s (4 steps) on 16 vCPUs (AMD EPYC), summing to 97 s.", "r²SCAN+U single point with band energies, 3 runs (18 atoms, 196 k-points, bands at 31 k-points, spin-polarised): 13 to 15 s each on 16 vCPUs (AMD EPYC), summing to 43 s.", "Together these used 37 vCPU-minutes."]}}